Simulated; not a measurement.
{"fragment": "Al(N(CH3)2)", "formula": "AlC2H6N", "covered_by": "P*, 6 in the cell, or 5.9 a nm²", "face": "RhAl(110)", "about": "Part of a network of reactions for the thermal atomic layer deposition of RhAl on itself. The slab was cut from the crystal at rev-vdW-DF2's lattice (a = 2.990 Å), and is 6.4 Å thick, with its lowest 50% of atoms held and Al and Rh outermost. In rev-vdW-DF2 it had the lowest surface energy of 8 endings of 5 low-index faces that aren't polar, each in its smallest cell, at chemical potentials midway between those of the film's equilibria with its two neighbouring solids. In rev-vdW-DF2's tests of this slab with Cl, CO and an adatom, a finer k-mesh than the energies' moved an energy of adsorption by up to 0.04 eV (2.3%), a wider cell (where the site was the same) by 0.009 eV (0.5%), and more held layers by 0.06 eV (3.7%), where the percentages are of those energies' mean size.", "method": "Plane-wave PAW DFT in our DFT code. rev-vdW-DF2 made the structures and vibrations, from starts that learned potentials proposed, and r²SCAN+rVV10, optB88-vdW and RPBE are single points on those structures. optB88-vdW is close kin to rev-vdW-DF2, so their agreement shows little. RPBE has no dispersion, so it binds large fragments too weakly, to the slab and to each other. A star marks what is adsorbed. Energies are electronic, with no zero-point energy unless they say so. PET-MAD ran with D3 dispersion. The slab is Al32Rh32, with its lowest 32 atoms held, in a cell of 1.01 nm² by 25 Å, with a dipole correction. Its k-mesh is 2×2 shifted for structures and 3×3 for energies, which are extrapolated from a Gaussian smearing of 0.2 eV. Each energy had a search for lower electronic states. rev-vdW-DF2's also tested for a magnet, and the other methods have spin only where it found one. In a bond or a structure the slab's atoms are marked (s) and the layer's (l), and z is from the slab's highest atom under the layer alone. Atoms count as bonded within 1.22 times the sum of their covalent radii plus 0.1 Å, and hollows of different stacking aren't told apart. Wavenumbers are with the slab held still, so by the reduced mass the stretch of a bond to one of its atoms is too low, by up to about half where that atom is much the lighter. The layer is held still too, so the stretch of a heavy atom's bond to one of its light atoms can be several times too low. The layer serves as the surface. Its atoms stay near their places in the lowest arrangement found in which all touch the slab, and none of the slab's moves by over about 1.8 Å. Each energy is taken against that layer alone. Whatever the equation names is added to the whole layer. Whether such a layer would form, or last at a process's temperature, isn't tested here.", "the_layer_alone_in_rev-vdW-DF2": {"copies_by_their_bonds": {"P to 1 Al and 1 Rh": 4, "P to 1 Al and 2 Rh": 2}, "contacts_of_bonding_length_between_copies": {"P–P": 5}}, "known_errors": ["Against 9 binding energies of H, O and small molecules on Ru, Rh and Ir, derived from measurements, the mean absolute error was 0.33 eV (29% of the mean size) in rev-vdW-DF2, 0.49 (43%) in r²SCAN+rVV10, 0.33 (29%) in optB88-vdW and 0.29 (25%) in RPBE. In rev-vdW-DF2, all of them were too strong. RPBE's error is mostly that of NH₃ and two alkanes, which it binds too weakly or not at all. In rev-vdW-DF2, 7 differences between them of over 0.2 eV (0.61 on average) were 25% off, and 100% had the right sign. So rev-vdW-DF2 missed our pass mark (0.2 eV and 25%, with differences under 50% off and 85% right in sign). Trends between faces are barely tested. No measured case had a halogen, a precursor or a large ligand, or was on Mo or a compound.", "In all 26 whole reactions that were checked against tabulated enthalpies (of metal halides, carbonyls and RuO₄), all four methods put the way from the gaseous precursor to the film too far uphill, by a mean 1.6 to 1.9 eV a molecule (47% to 57% of the mean size). Their spread doesn't show this error, and how it's shared among the steps is unknown.", "That check is of clean faces. Among spectators only two values were checked, water's binding among O on Ru and CO's barrier to burning among O on Rh (with 0.44 of a layer, against the measured 0.5), and the mean absolute error was 0.18 eV (20% of the mean size) in rev-vdW-DF2, 0.33 (37%) in r²SCAN+rVV10, 0.18 (21%) in optB88-vdW and 0.27 (30%) in RPBE. These are too few for a pass.", "A lower arrangement may exist. A fragment that is no step's reactant has seldom had such a start.", "Of 161 random states and tops on covered faces, a search twice as long from another seed found one lower by over 0.1 eV for 29 (18%), by 1.12 eV at most, and only a higher one for 25. It found one for 1 of the 2 that had none.", "In 14 random cases with no spin in the narrower cells, VASP's r²SCAN+rVV10 gave the saddles' heights over their two ends within 0.008 eV of this program's on average (1.0% of their mean size), and 0.04 eV at worst."], "search": "The learned potential PET-MAD relaxed 112 starts, and then 64 changes to the lowest. Another learned potential relaxed the lowest again, with more starts. DFT relaxed 4 of the proposed structures.", "reaction": "Al(solid) + 2 CH4(g) + NH3(g) → Al(N(CH3)2)* + 2.5 H2(g)", "its_energy_eV": {"covered": {"rev-vdW-DF2": -0.49, "r²SCAN+rVV10": -0.45, "optB88-vdW": -0.73, "RPBE": 0.91, "range": "1.64 eV, 254% of their mean size (0.28 eV without RPBE)", "signs": "differ, but only by RPBE's"}, "clean": {"rev-vdW-DF2": -0.05, "r²SCAN+rVV10": 0.07, "optB88-vdW": -0.2, "RPBE": 0.76}}, "rise_from_the_clean_face_eV": {"rev-vdW-DF2": -0.44, "r²SCAN+rVV10": -0.53, "optB88-vdW": -0.53, "RPBE": 0.15, "range": "0.68 eV, 165% of their mean size (0.09 eV without RPBE)", "signs": "differ, but only by RPBE's"}, "in_rev-vdW-DF2": {"bonded": "Al to 2 Al and 2 P and 2 Rh; N to 1 Al", "bonded_on_the_clean_face": "Al to 2 Al and 2 Rh", "bonds_to_the_slab_Å": {"Al1–P(l)": [2.36, 2.36], "Al1–Rh(s)": [2.58, 2.58], "Al1–Al(s)": [2.67, 3.0], "N6–Al(s)": [2.09]}, "own_bonds_Å": {"Al1–N6": 1.91, "C2–N6": 1.48, "N6–C7": 1.48}, "bader_charge_e": 1.25, "bader_charges_e": {"Al1": 2.1, "C2": 0.29, "N6": -1.51, "C7": 0.29}, "work_function_eV": {"the_layer_alone": 5.18, "with_it": 4.63}, "wavenumbers_cm-1": "89 157 184 190 235 238 258 269 348 365 419 559 884 1013 1076 1090 1135 1206 1383 1408 1416 1431 1434 1451 2908 2912 2975 2977 2995 2995", "structure_Å": "Al1 0.00 0.00 1.96; C2 2.54 -0.31 3.25; H3 2.19 -0.08 4.27; H4 3.47 -0.91 3.31; H5 2.77 0.64 2.74; N6 1.49 -1.06 2.51; C7 1.14 -2.29 3.25; H8 2.02 -2.96 3.32; H9 0.80 -2.04 4.27; H10 0.33 -2.83 2.74; Al(s) -1.72 1.22 -0.18; Al(s) 1.80 -1.28 0.45; Rh(s) 0.91 1.23 -0.13; Rh(s) -0.85 -1.26 -0.13; P(l) -2.15 -0.95 2.10; P(l) 0.17 2.35 2.10"}, "doubts": ["Some of these results are doubtful; see the notes after them."], "notes_on_the_results": {"doubts": ["Al(N(CH3)2)* moves an atom of the slab or the layer by 0.96 Å, so it doesn't simply lie on the face as that was cut."]}, "run_times": ["a search for a fragment's layers with the learned potential PET-MAD (82 atoms): 1,605 s on 16 vCPUs (AMD EPYC).", "anneals by molecular dynamics, and relaxations with a learned potential, and not DFT (70 atoms): 127 s on one shared H100.", "relaxations with a learned potential, and not DFT, 2 runs (70 to 80 atoms): 1 to 21 s each on one shared H100.", "rev-vdW-DF2 relaxation of a slab in our DFT code, 9 runs (70 to 80 atoms): 46 to 379 s each on 16 vCPUs (AMD EPYC, Intel Xeon).", "rev-vdW-DF2 single point on a slab in our DFT code, with a search for lower electronic states, 4 runs (70 to 80 atoms): 26 to 214 s each on 16 vCPUs (AMD EPYC).", "a search for a fragment's poses with the learned potential PET-MAD (80 atoms): 592 s on 16 vCPUs (Intel Xeon).", "r²SCAN+rVV10 single point on a slab in our DFT code, with a search for lower electronic states, 2 runs (70 to 80 atoms): 92 to 138 s each on 16 vCPUs (AMD EPYC, Intel Xeon).", "optB88-vdW single point on a slab in our DFT code, with a search for lower electronic states, 2 runs (70 to 80 atoms): 36 to 43 s each on 16 vCPUs (AMD EPYC, Intel Xeon).", "RPBE single point on a slab in our DFT code, with a search for lower electronic states, 2 runs (70 to 80 atoms): 61 to 107 s each on 16 vCPUs (Intel Xeon).", "rev-vdW-DF2 force constants of an adsorbate by finite differences in our DFT code, 2 runs (80 atoms): 271 to 465 s each on 16 vCPUs (AMD EPYC)."]}